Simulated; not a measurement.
{"series": "Scattering at one chosen face of each conductor, with a thin quenched layer of Ru", "what_changes": "the conductor, and with it the face", "about": "These values are gathered from the members' own records, and the series may have further members that aren't given here. A pair of members is compared in the methods that have both. The methods disagree on it if two put it in opposite orders, each by more than any stated margin, and it's otherwise too close to tell if one is within that margin. Signs are counted likewise. A percentage is null where the mean size is within the margin. Agreement between methods doesn't show that they're right.", "quantities": [{"quantity": "drift_lost", "methods_and_checks": ["Plane-wave PAW DFT in the DFT code gave the probabilities with which the face reflects each Bloch state at the Fermi level of a half-infinite crystal into each other one. Boltzmann's equation then gave what that costs a current along the face, with the crystal's own band velocities and one mean free path for all states. Nothing is fitted. Structures were relaxed in r²SCAN (with rVV10 under a sheet), in cells about 1 nm wide, but for steps and ordered layers. A learned potential first relaxed any defects and roughness, and annealed or melted any cover that was laid at random, which may have ordered. All methods share those structures. Faces and their endings were chosen by their geometry, and not by their energies. drift_lost is 0 for a face that keeps every electron's velocity along it, and 1 for a diffuse one, and it passes 1 where electrons are turned back. One minus it is the specularity that gives a thick film the same resistivity under Fuchs' boundary condition on this crystal's own Fermi surface. That isn't the one that the free-electron formula would fit, nor the share that keeps its wavevector. The added resistivity times the thickness is for one such face on a film that is much thicker than the mean free path, and doesn't depend on that path. Both are means over the current's directions in the face, unless one is named. A point defect's cross-section is the rise in drift_lost over the flat bare face's, times the area for each defect. The atoms are frozen. Left out are roughness on scales beyond the cell, any conduction by surface states or by a covering layer itself, collisions while an electron lingers at the face, and a thin film's own quantised bands. This method missed its lab check. The main method differed from 14 measured rises in resistivity of thin single-crystal films, of 6 elemental metals, by a factor of 1.8 on average (all too low), with a guessed roughness or cover and the other face diffuse. In the one magnet it was over fourfold too low. It differed from 12 measured effects of covering or roughening a face by a factor of 2.0 on average, and on differences between one metal's covers did hardly better than predicting none. Nearly all of those measurements are from one laboratory. No compound has a firm check. Earlier calculations of scattering at faces missed too. For adsorbates in eight small cells, a cutoff of 570 eV, a thicker slab and a denser self-consistent mesh each moved drift_lost by at most 1.5%, four times the summed k-points by at most 3% (but one bare face's by 7%), and a deeper and finer relaxation by at most 6%. Cells 1.5 times as wide moved it by at most 3% for four rough faces and by +13% for an oxidised one, and raised four lone adsorbates' cross-sections by 0 to 23%. A smearing of 0.2 eV can itself change a face's reflections. Quantum wave packets, in tight-binding models fitted to DFT, were run on wide unrelaxed films 4 to 10 nm thick, with a lifetime of 15 fs. Their rise over the bulk's resistivity was the following multiple of this model's for the same finite film: 1.07 to 1.4 for rough Cu(111) and Cu(100), 1.4 to 1.6 for rough Rh(111), 1.6 to 2.4 for rough Mo(100), 0.8 to 0.9 for flat Cu(111), 1.2 to 1.3 for flat Rh(111), and 1.6 to 1.9 for flat Mo(100). On flat Cu(100) they gave a rise of 2 to 4%, where this model gives under 0.5%."], "members": [{"member": "Cu(111)", "note": "So thin a metal can crystallise as it cools, and its scattering then hangs on how its count of atoms fits the cell. Here each sample formed planes, of 13+13+1 atoms.", "r²SCAN": 0.699, "PBEsol": 0.708, "LAK": 0.696}, {"member": "Al(111)", "note": "So thin a metal can crystallise as it cools, and its scattering then hangs on how its count of atoms fits the cell. Here one sample formed planes, of 14+16+2 atoms. Its two samples' drift_lost differs by 0.07.", "r²SCAN": 0.914, "PBEsol": 0.924, "LAK": 0.912}, {"member": "Co(0001)"}, {"member": "CoAl(110)"}, {"member": "CoSi2(111), ending in Si that lies 0.77 Å above the next layer, of Co", "note": "So thin a metal can crystallise as it cools, and its scattering then hangs on how its count of atoms fits the cell.", "r²SCAN": 0.699, "PBEsol": 0.714, "LAK": 0.688}, {"member": "CuAl2(110), ending in Al that lies 1.35 Å above the next layer, of Al (cut 1)", "note": "So thin a metal can crystallise as it cools, and its scattering then hangs on how its count of atoms fits the cell. Its own record has a further doubt.", "r²SCAN": 0.895, "PBEsol": 0.903, "LAK": 0.891}, {"member": "Ir(111)", "note": "So thin a metal can crystallise as it cools, and its scattering then hangs on how its count of atoms fits the cell. Here each sample formed planes, of 16+16 atoms.", "r²SCAN": 0.488, "PBEsol": 0.508, "LAK": 0.47, "PBEsol+SOC": 0.481}, {"member": "IrAl(110)", "note": "So thin a metal can crystallise as it cools, and its scattering then hangs on how its count of atoms fits the cell. Here each sample formed planes, of 16+16 atoms. Its own record has a further doubt."}, {"member": "Mo(110)", "note": "So thin a metal can crystallise as it cools, and its scattering then hangs on how its count of atoms fits the cell. Here each sample formed planes, of 16+16 atoms. The two samples have the same energy within 5 meV, and are probably one ordered structure, so their mean isn't one over disorder.", "r²SCAN": 0.417, "PBEsol": 0.437, "LAK": 0.396}, {"member": "NiAl(110)", "note": "So thin a metal can crystallise as it cools, and its scattering then hangs on how its count of atoms fits the cell. Here each sample formed planes, of 8+8+8+8 atoms. The two samples have the same energy within 5 meV, and are probably one ordered structure, so their mean isn't one over disorder.", "r²SCAN": 0.544, "PBEsol": 0.512, "LAK": 0.548}, {"member": "NiSi(010)", "note": "So thin a metal can crystallise as it cools, and its scattering then hangs on how its count of atoms fits the cell. Here each sample formed planes, of 16+18 or 1+16+16+1 atoms. Its two samples' drift_lost differs by 0.10.", "r²SCAN": 0.833, "PBEsol": 0.835, "LAK": 0.832}, {"member": "NiSi2(111), ending in Si that lies 0.78 Å above the next layer, of Ni", "note": "So thin a metal can crystallise as it cools, and its scattering then hangs on how its count of atoms fits the cell. Its two samples' drift_lost differs by 0.07.", "r²SCAN": 0.727, "PBEsol": 0.74, "LAK": 0.727}, {"member": "Rh(111)", "note": "So thin a metal can crystallise as it cools, and its scattering then hangs on how its count of atoms fits the cell. Here each sample formed planes, of 16+16 atoms. Its two samples' drift_lost differs by 0.13.", "r²SCAN": 0.57, "PBEsol": 0.574, "LAK": 0.582}, {"member": "RhAl(110)", "note": "So thin a metal can crystallise as it cools, and its scattering then hangs on how its count of atoms fits the cell. Here each sample formed planes, of 16+16 atoms. Its own record has a further doubt."}, {"member": "RuAl(110)", "note": "So thin a metal can crystallise as it cools, and its scattering then hangs on how its count of atoms fits the cell. Here each sample formed planes, of 16+16 atoms.", "r²SCAN": 0.577, "PBEsol": 0.593, "LAK": 0.574}, {"member": "TiSi2(001)", "note": "In this cell the flat bare face is reconstructed, with its outermost atoms 0.16 Å rms off the crystal's period. It may differ in another cell or when warm. So thin a metal can crystallise as it cools, and its scattering then hangs on how its count of atoms fits the cell. Here each sample formed planes, of 24+23 atoms.", "r²SCAN": 0.623, "PBEsol": 0.626, "LAK": 0.62}]}, {"quantity": "one face's added resistivity times the film's thickness, in µΩ cm nm", "methods_and_checks": ["Plane-wave PAW DFT in the DFT code gave the probabilities with which the face reflects each Bloch state at the Fermi level of a half-infinite crystal into each other one. Boltzmann's equation then gave what that costs a current along the face, with the crystal's own band velocities and one mean free path for all states. Nothing is fitted. Structures were relaxed in r²SCAN (with rVV10 under a sheet), in cells about 1 nm wide, but for steps and ordered layers. A learned potential first relaxed any defects and roughness, and annealed or melted any cover that was laid at random, which may have ordered. All methods share those structures. Faces and their endings were chosen by their geometry, and not by their energies. drift_lost is 0 for a face that keeps every electron's velocity along it, and 1 for a diffuse one, and it passes 1 where electrons are turned back. One minus it is the specularity that gives a thick film the same resistivity under Fuchs' boundary condition on this crystal's own Fermi surface. That isn't the one that the free-electron formula would fit, nor the share that keeps its wavevector. The added resistivity times the thickness is for one such face on a film that is much thicker than the mean free path, and doesn't depend on that path. Both are means over the current's directions in the face, unless one is named. A point defect's cross-section is the rise in drift_lost over the flat bare face's, times the area for each defect. The atoms are frozen. Left out are roughness on scales beyond the cell, any conduction by surface states or by a covering layer itself, collisions while an electron lingers at the face, and a thin film's own quantised bands. This method missed its lab check. The main method differed from 14 measured rises in resistivity of thin single-crystal films, of 6 elemental metals, by a factor of 1.8 on average (all too low), with a guessed roughness or cover and the other face diffuse. In the one magnet it was over fourfold too low. It differed from 12 measured effects of covering or roughening a face by a factor of 2.0 on average, and on differences between one metal's covers did hardly better than predicting none. Nearly all of those measurements are from one laboratory. No compound has a firm check. Earlier calculations of scattering at faces missed too. For adsorbates in eight small cells, a cutoff of 570 eV, a thicker slab and a denser self-consistent mesh each moved drift_lost by at most 1.5%, four times the summed k-points by at most 3% (but one bare face's by 7%), and a deeper and finer relaxation by at most 6%. Cells 1.5 times as wide moved it by at most 3% for four rough faces and by +13% for an oxidised one, and raised four lone adsorbates' cross-sections by 0 to 23%. A smearing of 0.2 eV can itself change a face's reflections. Quantum wave packets, in tight-binding models fitted to DFT, were run on wide unrelaxed films 4 to 10 nm thick, with a lifetime of 15 fs. Their rise over the bulk's resistivity was the following multiple of this model's for the same finite film: 1.07 to 1.4 for rough Cu(111) and Cu(100), 1.4 to 1.6 for rough Rh(111), 1.6 to 2.4 for rough Mo(100), 0.8 to 0.9 for flat Cu(111), 1.2 to 1.3 for flat Rh(111), and 1.6 to 1.9 for flat Mo(100). On flat Cu(100) they gave a rise of 2 to 4%, where this model gives under 0.5%."], "members": [{"member": "Cu(111)", "note": "So thin a metal can crystallise as it cools, and its scattering then hangs on how its count of atoms fits the cell. Here each sample formed planes, of 13+13+1 atoms.", "r²SCAN": 8.16, "PBEsol": 8.18, "LAK": 8.17}, {"member": "Al(111)", "note": "So thin a metal can crystallise as it cools, and its scattering then hangs on how its count of atoms fits the cell. Here one sample formed planes, of 14+16+2 atoms. Its two samples' drift_lost differs by 0.07.", "r²SCAN": 8.66, "PBEsol": 8.25, "LAK": 8.82}, {"member": "Co(0001)"}, {"member": "CoAl(110)"}, {"member": "CoSi2(111), ending in Si that lies 0.77 Å above the next layer, of Co", "note": "So thin a metal can crystallise as it cools, and its scattering then hangs on how its count of atoms fits the cell.", "r²SCAN": 13.19, "PBEsol": 13.28, "LAK": 13.11}, {"member": "CuAl2(110), ending in Al that lies 1.35 Å above the next layer, of Al (cut 1)", "note": "So thin a metal can crystallise as it cools, and its scattering then hangs on how its count of atoms fits the cell. Its own record has a further doubt.", "r²SCAN": 11.73, "PBEsol": 11.28, "LAK": 11.98}, {"member": "Ir(111)", "note": "So thin a metal can crystallise as it cools, and its scattering then hangs on how its count of atoms fits the cell. Here each sample formed planes, of 16+16 atoms.", "r²SCAN": 2.86, "PBEsol": 2.98, "LAK": 2.78, "PBEsol+SOC": 3.0}, {"member": "IrAl(110)", "note": "So thin a metal can crystallise as it cools, and its scattering then hangs on how its count of atoms fits the cell. Here each sample formed planes, of 16+16 atoms. Its own record has a further doubt."}, {"member": "Mo(110)", "note": "So thin a metal can crystallise as it cools, and its scattering then hangs on how its count of atoms fits the cell. Here each sample formed planes, of 16+16 atoms. The two samples have the same energy within 5 meV, and are probably one ordered structure, so their mean isn't one over disorder.", "r²SCAN": 4.39, "PBEsol": 4.48, "LAK": 4.31}, {"member": "NiAl(110)", "note": "So thin a metal can crystallise as it cools, and its scattering then hangs on how its count of atoms fits the cell. Here each sample formed planes, of 8+8+8+8 atoms. The two samples have the same energy within 5 meV, and are probably one ordered structure, so their mean isn't one over disorder.", "r²SCAN": 7.53, "PBEsol": 7.05, "LAK": 7.63}, {"member": "NiSi(010)", "note": "So thin a metal can crystallise as it cools, and its scattering then hangs on how its count of atoms fits the cell. Here each sample formed planes, of 16+18 or 1+16+16+1 atoms. Its two samples' drift_lost differs by 0.10.", "r²SCAN": 18.06, "PBEsol": 18.15, "LAK": 18.1}, {"member": "NiSi2(111), ending in Si that lies 0.78 Å above the next layer, of Ni", "note": "So thin a metal can crystallise as it cools, and its scattering then hangs on how its count of atoms fits the cell. Its two samples' drift_lost differs by 0.07.", "r²SCAN": 22.04, "PBEsol": 20.97, "LAK": 22.79}, {"member": "Rh(111)", "note": "So thin a metal can crystallise as it cools, and its scattering then hangs on how its count of atoms fits the cell. Here each sample formed planes, of 16+16 atoms. Its two samples' drift_lost differs by 0.13.", "r²SCAN": 2.96, "PBEsol": 3.0, "LAK": 3.01}, {"member": "RhAl(110)", "note": "So thin a metal can crystallise as it cools, and its scattering then hangs on how its count of atoms fits the cell. Here each sample formed planes, of 16+16 atoms. Its own record has a further doubt."}, {"member": "RuAl(110)", "note": "So thin a metal can crystallise as it cools, and its scattering then hangs on how its count of atoms fits the cell. Here each sample formed planes, of 16+16 atoms.", "r²SCAN": 6.3, "PBEsol": 6.45, "LAK": 6.28}, {"member": "TiSi2(001)", "note": "In this cell the flat bare face is reconstructed, with its outermost atoms 0.16 Å rms off the crystal's period. It may differ in another cell or when warm. So thin a metal can crystallise as it cools, and its scattering then hangs on how its count of atoms fits the cell. Here each sample formed planes, of 24+23 atoms.", "r²SCAN": 10.23, "PBEsol": 10.32, "LAK": 10.15}]}]}